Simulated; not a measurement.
{"material": "amorphous Sc₀.₈Y₀.₂O₁.₅ on Si", "family": "amorphous insulators on silicon, germanium and other cubic channels", "design": {"channel": "Si", "host": "Sc", "guest": "Y", "share": 0.2, "nitrogen": 0}, "what": "one periodic stack of amorphous Sc₀.₈Y₀.₂O₁.₅ and Si(001), with two interfaces", "formula": "Sc37Y9O85Si88", "method": "A stack is periodic, with two abrupt interfaces on Si(001), and has no native oxide, interlayer, hydrogen or fixed charge. The insulator has just enough extra anions to take the electrons of the faces' cut bonds. The insulator was melted and quenched between the faces by the learned potential PET-MAD, with every mass set to 25 u, under restraints that keep the channel whole, its back bonds free of anions, the anions apart and the film unpolarised. Then r²SCAN relaxed it for up to about eight steps at one k-point, with the channel's inner planes held, and lined up the two sides by the potentials at their atoms. The insulator's edges are medians over 6 cells of the glass alone, which PET-MAD quenched and r²SCAN relaxed. They are from PBE0 with 1/ε∞ of exact exchange, in one snapshot of PET-MAD's zero-point and 300 K vibrations. The channel's edges are HSE06's at r²SCAN's lattice, with the valence edge raised as spin–orbit coupling raises r²SCAN's. The code is our DFT code, but for the channel's lattice and spin–orbit shift and the glass's ε∞, which are VASP's.", "check_against_measurements": {"summary": "This method failed its check, against internal photoemission from one group on 12 channels and photoemission from seven groups on silicon. Between channels, a change in the insulator's conduction edge over the channel's valence edge was 0.68 eV off (root mean square), where 0.5 was allowed and predicting no change gives 0.70. A change of insulator was 0.69 eV off for electrons, against 0.64, and 0.87 for holes, against 0.92. Without silica, both were about twice as far off as predicting no change. Against internal photoemission, the conduction edges of insulators other than silica lay 0.5 eV too low on silicon, on average, and 0.5 eV too high on germanium. Barriers for holes were 0.7 eV too high on average, and Al₂O₃'s and HfO₂'s on silicon 0.9 to 2.3 eV too high. Nine of the alloy channels weren't compared, SiGe among them. The channel's gap, which the barrier for electrons subtracts, is unchecked, as are the density, the permittivity and the bonds.", "properties": {}}, "caveats": ["The potential feels no long-range field, and it sets where the ions near the interface end up, and so the interface's dipole. Melting eight pairs again in r²SCAN moved their mean barriers by up to 0.7 eV, and the standard errors leave that out.", "A stack has a gap if r²SCAN gives it over 0.3 eV at its one k-point. The others are averaged in, and the mean is unsound if they are the majority.", "By our own rule, a cell is partly crystallised if its cations' strongest Bragg peak is over half a perfect crystal's. Glassy ones have 0.15 to 0.4 of it, and some lie between.", "The hybrid's gaps of these glasses can miss those of real films by about 2 eV either way. Silica's is 9.9 eV against a measured 8.9 (Afanas'ev and Stesmans, 2000)."], "against_photoemission": "This very pair wasn't compared. In the check's Sc₂O₃ on Si, the insulator's conduction edge over the channel's valence edge is 0.33 eV below one group's measured value, and the barrier for holes is 0.51 eV above what follows from that group's gap of the insulator. This design may miss by another amount.", "this_stack": {"electron_barrier_ev": 1.696, "hole_barrier_ev": 3.141, "r2scan_gap_at_one_k_point_ev": 1.184}, "mean_of_all_stacks": {"electron_barrier_ev": 1.715, "hole_barrier_ev": 3.122, "percent_with_a_gap": 100.0}, "partly_crystallised": false, "strongest_bragg_peak_of_the_cations": 0.304, "mean_atom_of_the_channel_faces": {"bonds_to_insulator_anions": 2.0, "bonds_to_insulator_cations": 0.0, "bonds_along_the_face": 0.0, "share_with_under_four_bonds": 0.0}, "largest_force_left_ev_angstrom": 0.055, "quench_ps": 14.1, "structure_from_learned_potential": {"lattice_angstrom": [[10.88, 0.0, 0.0], [0.0, 10.88, 0.0], [0.0, 0.0, 30.442]], "sites_fractional": [["Si", 0.0229, 0.0184, 0.4492], ["Si", 0.2472, 0.2134, 0.4457], ["Si", 0.0257, 0.5094, 0.4488], ["Si", 0.2415, 0.711, 0.4472], ["Si", 0.5175, 0.006, 0.4453], ["Si", 0.7287, 0.2133, 0.4502], ["Si", 0.526, 0.5226, 0.4495], ["Si", 0.7508, 0.7136, 0.4493], ["Si", 0.1339, 0.3657, 0.4051], ["Si", 0.3813, 0.1125, 0.3985], ["Si", 0.1296, 0.8677, 0.4071], ["Si", 0.384, 0.6178, 0.4006], ["Si", 0.6275, 0.369, 0.4072], ["Si", 0.8759, 0.1184, 0.4029], ["Si", 0.6379, 0.8642, 0.4058], ["Si", 0.883, 0.6112, 0.4015], ["Si", 0.9995, 0.2505, 0.3589], ["Si", 0.2467, 0.9923, 0.3576], ["Si", 0.0003, 0.7498, 0.3591], ["Si", 0.251, 0.4951, 0.3579], ["Si", 0.5012, 0.2521, 0.3583], ["Si", 0.7506, 0.9952, 0.3581], ["Si", 0.5029, 0.753, 0.3583], ["Si", 0.7492, 0.4927, 0.3585], ["Si", 0.125, 0.125, 0.3127], ["Si", 0.375, 0.375, 0.3127], ["Si", 0.125, 0.625, 0.3127], ["Si", 0.375, 0.875, 0.3127], ["Si", 0.625, 0.125, 0.3127], ["Si", 0.875, 0.375, 0.3127], ["Si", 0.625, 0.625, 0.3127], ["Si", 0.875, 0.875, 0.3127], ["Si", 0.0, 0.0, 0.268], ["Si", 0.25, 0.25, 0.268], ["Si", 0.0, 0.5, 0.268], ["Si", 0.25, 0.75, 0.268], ["Si", 0.5, 0.0, 0.268], ["Si", 0.75, 0.25, 0.268], ["Si", 0.5, 0.5, 0.268], ["Si", 0.75, 0.75, 0.268], ["Si", 0.125, 0.375, 0.2234], ["Si", 0.375, 0.125, 0.2234], ["Si", 0.125, 0.875, 0.2234], ["Si", 0.375, 0.625, 0.2234], ["Si", 0.625, 0.375, 0.2234], ["Si", 0.875, 0.125, 0.2234], ["Si", 0.625, 0.875, 0.2234], ["Si", 0.875, 0.625, 0.2234], ["Si", 0.0, 0.25, 0.1787], ["Si", 0.25, 0.0, 0.1787], ["Si", 0.0, 0.75, 0.1787], ["Si", 0.25, 0.5, 0.1787], ["Si", 0.5, 0.25, 0.1787], ["Si", 0.75, 0.0, 0.1787], ["Si", 0.5, 0.75, 0.1787], ["Si", 0.75, 0.5, 0.1787], ["Si", 0.125, 0.125, 0.134], ["Si", 0.375, 0.375, 0.134], ["Si", 0.125, 0.625, 0.134], ["Si", 0.375, 0.875, 0.134], ["Si", 0.625, 0.125, 0.134], ["Si", 0.875, 0.375, 0.134], ["Si", 0.625, 0.625, 0.134], ["Si", 0.875, 0.875, 0.134], ["Si", 0.9961, 0.007, 0.0873], ["Si", 0.2438, 0.2549, 0.0873], ["Si", 0.9948, 0.5062, 0.0875], ["Si", 0.2454, 0.7527, 0.0882], ["Si", 0.4988, 0.0076, 0.0879], ["Si", 0.7445, 0.2509, 0.0875], ["Si", 0.4967, 0.5045, 0.0882], ["Si", 0.7472, 0.7508, 0.0897], ["Si", 0.1159, 0.3814, 0.0413], ["Si", 0.3732, 0.1356, 0.0415], ["Si", 0.1199, 0.8797, 0.0428], ["Si", 0.3684, 0.6273, 0.0424], ["Si", 0.619, 0.3792, 0.0425], ["Si", 0.8683, 0.1303, 0.0399], ["Si", 0.6301, 0.8811, 0.0452], ["Si", 0.8643, 0.63, 0.0419], ["Si", 0.9696, 0.2799, 0.9951], ["Si", 0.27, 0.9851, 0.0], ["Si", 0.9738, 0.7732, 0.999], ["Si", 0.2525, 0.493, 0.9952], ["Si", 0.4683, 0.2892, 0.9954], ["Si", 0.7661, 0.9804, 0.9946], ["Si", 0.4848, 0.7753, 0.004], ["Si", 0.757, 0.4852, 0.9958], ["Sc", 0.6246, 0.673, 0.9054], ["O", 0.2986, 0.0737, 0.5506], ["Sc", 0.6096, 0.4028, 0.9034], ["O", 0.53, 0.7571, 0.9536], ["Sc", 0.0715, 0.8689, 0.815], ["O", 0.1306, 0.1975, 0.7037], ["O", 0.0573, 0.3558, 0.7695], ["O", 0.4564, 0.488, 0.4944], ["O", 0.2715, 0.8219, 0.8158], ["O", 0.4098, 0.0616, 0.6759], ["O", 0.5448, 0.2537, 0.7247], ["Sc", 0.3645, 0.6747, 0.8442], ["O", 0.6515, 0.3158, 0.6382], ["Sc", 0.6346, 0.4255, 0.5859], ["O", 0.7103, 0.0141, 0.9464], ["O", 0.1316, 0.6145, 0.4612], ["O", 0.9587, 0.802, 0.6629], ["Y", 0.5553, 0.9599, 0.7064], ["Sc", 0.6549, 0.1497, 0.6091], ["O", 0.0595, 0.8859, 0.8931], ["O", 0.025, 0.7013, 0.9576], ["Sc", 0.4506, 0.6425, 0.6468], ["O", 0.6983, 0.0278, 0.7544], ["O", 0.2717, 0.6018, 0.6308], ["Sc", 0.8592, 0.3885, 0.7843], ["O", 0.0369, 0.6879, 0.8417], ["Sc", 0.0798, 0.9199, 0.7046], ["O", 0.6712, 0.4728, 0.7622], ["O", 0.3383, 0.8334, 0.5917], ["O", 0.5155, 0.052, 0.586], ["O", 0.2062, 0.5315, 0.9466], ["O", 0.7784, 0.7604, 0.8955], ["O", 0.1625, 0.9751, 0.6355], ["O", 0.7534, 0.6587, 0.6861], ["O", 0.9235, 0.1114, 0.875], ["O", 0.6621, 0.0354, 0.8411], ["O", 0.2248, 0.5444, 0.8544], ["O", 0.1331, 0.1201, 0.4634], ["O", 0.1193, 0.8503, 0.5526], ["Sc", 0.2192, 0.2414, 0.5461], ["O", 0.3264, 0.1765, 0.7754], ["O", 0.4822, 0.7673, 0.7007], ["O", 0.8325, 0.7504, 0.491], ["O", 0.9993, 0.822, 0.7539], ["Sc", 0.3224, 0.0109, 0.8122], ["O", 0.0113, 0.5601, 0.6902], ["O", 0.2925, 0.753, 0.9019], ["O", 0.2104, 0.278, 0.8853], ["O", 0.9586, 0.0896, 0.7649], ["Sc", 0.1211, 0.6975, 0.903], ["O", 0.5207, 0.7884, 0.8648], ["O", 0.593, 0.2645, 0.5554], ["O", 0.4449, 0.9712, 0.4906], ["Sc", 0.0937, 0.5308, 0.8064], ["O", 0.636, 0.6211, 0.4623], ["O", 0.0138, 0.2271, 0.9479], ["O", 0.5287, 0.523, 0.6859], ["O", 0.9396, 0.4152, 0.8454], ["Sc", 0.8397, 0.0697, 0.8159], ["O", 0.4697, 0.9397, 0.775], ["O", 0.0407, 0.2232, 0.5574], ["Y", 0.8363, 0.6763, 0.8307], ["O", 0.8672, 0.3874, 0.9803], ["Sc", 0.164, 0.7888, 0.6167], ["Sc", 0.882, 0.9138, 0.8991], ["Sc", 0.8415, 0.9396, 0.6352], ["Sc", 0.6523, 0.3828, 0.7005], ["O", 0.7055, 0.749, 0.7782], ["O", 0.8799, 0.8915, 0.8317], ["O", 0.2109, 0.7791, 0.6886], ["Sc", 0.6039, 0.6444, 0.7341], ["Y", 0.9845, 0.4493, 0.5643], ["O", 0.8803, 0.885, 0.9792], ["Sc", 0.0305, 0.3706, 0.7023], ["Y", 0.5731, 0.1786, 0.7905], ["O", 0.0164, 0.6453, 0.5842], ["O", 0.5427, 0.3117, 0.8444], ["O", 0.6095, 0.1196, 0.4663], ["Y", 0.0663, 0.154, 0.6329], ["O", 0.2405, 0.4157, 0.6925], ["O", 0.3086, 0.7352, 0.4952], ["O", 0.3814, 0.8825, 0.991], ["Sc", 0.3096, 0.7977, 0.7495], ["Sc", 0.1874, 0.5969, 0.6992], ["O", 0.9179, 0.569, 0.775], ["O", 0.8025, 0.5017, 0.5914], ["Sc", 0.2896, 0.8936, 0.5319], ["Sc", 0.9082, 0.2927, 0.8927], ["Sc", 0.8256, 0.1256, 0.7205], ["O", 0.3587, 0.3884, 0.9822], ["O", 0.7668, 0.2343, 0.7948], ["Sc", 0.4013, 0.8805, 0.916], ["O", 0.9733, 0.4615, 0.4946], ["O", 0.5201, 0.2647, 0.9458], ["Sc", 0.3437, 0.0282, 0.6165], ["O", 0.6907, 0.5414, 0.858], ["O", 0.6984, 0.0285, 0.6619], ["Y", 0.3428, 0.2314, 0.7066], ["O", 0.3241, 0.248, 0.4905], ["O", 0.414, 0.0269, 0.8739], ["O", 0.8319, 0.0856, 0.5895], ["O", 0.2664, 0.2278, 0.6165], ["Sc", 0.9469, 0.788, 0.5399], ["O", 0.0499, 0.3635, 0.6325], ["O", 0.25, 0.0166, 0.9489], ["O", 0.4643, 0.5257, 0.8833], ["Sc", 0.4801, 0.1348, 0.5287], ["Sc", 0.902, 0.1293, 0.5318], ["Y", 0.5958, 0.1213, 0.9005], ["Sc", 0.6082, 0.875, 0.8126], ["Sc", 0.1245, 0.1701, 0.7718], ["O", 0.1461, 0.052, 0.8277], ["Sc", 0.2264, 0.4109, 0.6268], ["O", 0.8041, 0.2384, 0.4949], ["O", 0.8461, 0.3175, 0.7122], ["O", 0.2146, 0.4293, 0.5587], ["Sc", 0.5605, 0.4858, 0.8163], ["Y", 0.1338, 0.1018, 0.8986], ["O", 0.943, 0.0475, 0.6761], ["Sc", 0.9049, 0.6889, 0.7238], ["O", 0.2086, 0.6266, 0.7622], ["O", 0.5001, 0.5567, 0.59], ["O", 0.4705, 0.6303, 0.7887], ["O", 0.826, 0.8056, 0.589], ["Sc", 0.292, 0.4272, 0.8983], ["O", 0.7339, 0.2735, 0.9019], ["O", 0.6815, 0.5256, 0.9514], ["O", 0.2109, 0.9581, 0.7504], ["Sc", 0.8647, 0.6567, 0.6274], ["O", 0.9577, 0.9829, 0.4963], ["Y", 0.349, 0.5748, 0.5425]]}, "structure_after_r2scan": {"lattice_angstrom": [[10.88, 0.0, 0.0], [0.0, 10.88, 0.0], [0.0, 0.0, 30.442]], "sites_fractional": [["Si", 0.0258, 0.0164, 0.4478], ["Si", 0.2479, 0.2138, 0.4454], ["Si", 0.0271, 0.5095, 0.4492], ["Si", 0.2404, 0.7132, 0.448], ["Si", 0.5184, 0.0077, 0.445], ["Si", 0.7338, 0.2118, 0.4508], ["Si", 0.5275, 0.5255, 0.4509], ["Si", 0.7531, 0.7152, 0.4497], ["Si", 0.1352, 0.3668, 0.4055], ["Si", 0.3826, 0.1138, 0.3984], ["Si", 0.1316, 0.867, 0.4063], ["Si", 0.3846, 0.6189, 0.402], ["Si", 0.6292, 0.3694, 0.4092], ["Si", 0.8774, 0.1176, 0.4026], ["Si", 0.6391, 0.8648, 0.4066], ["Si", 0.8833, 0.6108, 0.4021], ["Si", 0.0006, 0.2514, 0.3589], ["Si", 0.2479, 0.9935, 0.3572], ["Si", 0.0002, 0.7485, 0.3589], ["Si", 0.2521, 0.4966, 0.3582], ["Si", 0.5035, 0.2536, 0.3586], ["Si", 0.7504, 0.9954, 0.358], ["Si", 0.5034, 0.7533, 0.3586], ["Si", 0.7489, 0.493, 0.3589], ["Si", 0.125, 0.125, 0.3127], ["Si", 0.375, 0.375, 0.3127], ["Si", 0.125, 0.625, 0.3127], ["Si", 0.375, 0.875, 0.3127], ["Si", 0.625, 0.125, 0.3127], ["Si", 0.875, 0.375, 0.3127], ["Si", 0.625, 0.625, 0.3127], ["Si", 0.875, 0.875, 0.3127], ["Si", 0.0, 0.0, 0.268], ["Si", 0.25, 0.25, 0.268], ["Si", 0.0, 0.5, 0.268], ["Si", 0.25, 0.75, 0.268], ["Si", 0.5, 0.0, 0.268], ["Si", 0.75, 0.25, 0.268], ["Si", 0.5, 0.5, 0.268], ["Si", 0.75, 0.75, 0.268], ["Si", 0.125, 0.375, 0.2234], ["Si", 0.375, 0.125, 0.2234], ["Si", 0.125, 0.875, 0.2234], ["Si", 0.375, 0.625, 0.2234], ["Si", 0.625, 0.375, 0.2234], ["Si", 0.875, 0.125, 0.2234], ["Si", 0.625, 0.875, 0.2234], ["Si", 0.875, 0.625, 0.2234], ["Si", 0.0, 0.25, 0.1787], ["Si", 0.25, 0.0, 0.1787], ["Si", 0.0, 0.75, 0.1787], ["Si", 0.25, 0.5, 0.1787], ["Si", 0.5, 0.25, 0.1787], ["Si", 0.75, 0.0, 0.1787], ["Si", 0.5, 0.75, 0.1787], ["Si", 0.75, 0.5, 0.1787], ["Si", 0.125, 0.125, 0.134], ["Si", 0.375, 0.375, 0.134], ["Si", 0.125, 0.625, 0.134], ["Si", 0.375, 0.875, 0.134], ["Si", 0.625, 0.125, 0.134], ["Si", 0.875, 0.375, 0.134], ["Si", 0.625, 0.625, 0.134], ["Si", 0.875, 0.875, 0.134], ["Si", 0.9958, 0.0066, 0.0872], ["Si", 0.2435, 0.2558, 0.0877], ["Si", 0.9944, 0.5062, 0.0879], ["Si", 0.2443, 0.754, 0.0885], ["Si", 0.4977, 0.0088, 0.0883], ["Si", 0.7446, 0.2512, 0.0876], ["Si", 0.4961, 0.5047, 0.0888], ["Si", 0.7463, 0.7522, 0.0904], ["Si", 0.1153, 0.381, 0.0416], ["Si", 0.3726, 0.1369, 0.0418], ["Si", 0.1184, 0.8785, 0.042], ["Si", 0.3686, 0.6285, 0.0434], ["Si", 0.6178, 0.3798, 0.0431], ["Si", 0.8695, 0.1321, 0.0397], ["Si", 0.6292, 0.8827, 0.046], ["Si", 0.8636, 0.6317, 0.043], ["Si", 0.9688, 0.2832, 0.9945], ["Si", 0.2689, 0.9868, 0.001], ["Si", 0.9693, 0.773, 0.9985], ["Si", 0.2523, 0.495, 0.9976], ["Si", 0.4668, 0.2914, 0.9961], ["Si", 0.7651, 0.9826, 0.9961], ["Si", 0.4834, 0.7772, 0.0055], ["Si", 0.7563, 0.4883, 0.9979], ["Sc", 0.6252, 0.6765, 0.9073], ["O", 0.3179, 0.0804, 0.5545], ["Sc", 0.612, 0.4068, 0.906], ["O", 0.5281, 0.7585, 0.955], ["Sc", 0.0801, 0.8701, 0.8199], ["O", 0.1425, 0.2014, 0.7052], ["O", 0.0675, 0.3622, 0.771], ["O", 0.4587, 0.4972, 0.4969], ["O", 0.2808, 0.83, 0.8156], ["O", 0.4408, 0.0644, 0.6759], ["O", 0.5519, 0.2644, 0.7282], ["Sc", 0.3618, 0.6756, 0.8447], ["O", 0.6673, 0.3171, 0.6405], ["Sc", 0.6495, 0.4279, 0.5881], ["O", 0.7074, 0.0193, 0.9485], ["O", 0.1276, 0.6198, 0.4613], ["O", 0.993, 0.8056, 0.6588], ["Y", 0.58, 0.9637, 0.7103], ["Sc", 0.671, 0.1508, 0.6103], ["O", 0.0629, 0.891, 0.8936], ["O", 0.0087, 0.7008, 0.9553], ["Sc", 0.469, 0.649, 0.6486], ["O", 0.7192, 0.053, 0.7548], ["O", 0.2915, 0.6037, 0.6344], ["Sc", 0.8672, 0.3941, 0.7851], ["O", 0.0411, 0.6908, 0.8438], ["Sc", 0.1066, 0.9283, 0.7051], ["O", 0.6832, 0.4793, 0.7648], ["O", 0.3466, 0.8318, 0.5896], ["O", 0.5395, 0.0442, 0.5858], ["O", 0.2053, 0.5374, 0.9491], ["O", 0.7657, 0.779, 0.8913], ["O", 0.19, 0.9795, 0.6391], ["O", 0.7779, 0.6791, 0.688], ["O", 0.9274, 0.1113, 0.8749], ["O", 0.6707, 0.0379, 0.8424], ["O", 0.2244, 0.5474, 0.8587], ["O", 0.135, 0.1184, 0.4625], ["O", 0.1192, 0.868, 0.5575], ["Sc", 0.2399, 0.251, 0.5484], ["O", 0.3354, 0.1844, 0.7776], ["O", 0.5009, 0.7739, 0.7028], ["O", 0.8348, 0.7509, 0.4919], ["O", 0.0218, 0.8326, 0.7541], ["Sc", 0.3326, 0.0189, 0.8131], ["O", 0.0348, 0.5635, 0.692], ["O", 0.2892, 0.757, 0.9021], ["O", 0.2187, 0.2807, 0.8856], ["O", 0.9691, 0.1027, 0.7645], ["Sc", 0.1229, 0.6906, 0.9054], ["O", 0.5127, 0.7855, 0.8681], ["O", 0.6021, 0.266, 0.5586], ["O", 0.446, 0.9738, 0.4907], ["Sc", 0.0988, 0.5329, 0.8092], ["O", 0.6379, 0.624, 0.4633], ["O", 0.0115, 0.2363, 0.946], ["O", 0.55, 0.5313, 0.6875], ["O", 0.9477, 0.4281, 0.8459], ["Sc", 0.8462, 0.071, 0.8134], ["O", 0.487, 0.9492, 0.7775], ["O", 0.0611, 0.2264, 0.5582], ["Y", 0.8403, 0.6799, 0.8321], ["O", 0.8664, 0.392, 0.9827], ["Sc", 0.1685, 0.7923, 0.619], ["Sc", 0.8863, 0.9227, 0.8983], ["Sc", 0.8619, 0.9427, 0.634], ["Sc", 0.6627, 0.3866, 0.7028], ["O", 0.7076, 0.7617, 0.7822], ["O", 0.892, 0.8953, 0.8311], ["O", 0.2314, 0.7797, 0.6919], ["Sc", 0.6201, 0.6521, 0.7374], ["Y", 0.002, 0.4522, 0.5655], ["O", 0.8777, 0.8872, 0.9796], ["Sc", 0.0458, 0.3745, 0.7037], ["Y", 0.587, 0.186, 0.7931], ["O", 0.0317, 0.6487, 0.5837], ["O", 0.5496, 0.3161, 0.8466], ["O", 0.6133, 0.1192, 0.4667], ["Y", 0.0901, 0.157, 0.633], ["O", 0.2572, 0.4158, 0.6956], ["O", 0.3014, 0.7414, 0.4969], ["O", 0.3799, 0.8839, 0.992], ["Sc", 0.329, 0.8074, 0.7505], ["Sc", 0.211, 0.5971, 0.7039], ["O", 0.9257, 0.5781, 0.7753], ["O", 0.8192, 0.5032, 0.5939], ["Sc", 0.2884, 0.9026, 0.5323], ["Sc", 0.9058, 0.2931, 0.889], ["Sc", 0.8467, 0.1303, 0.7165], ["O", 0.3573, 0.3909, 0.982], ["O", 0.7798, 0.2485, 0.8071], ["Sc", 0.4005, 0.8814, 0.9176], ["O", 0.9797, 0.4613, 0.4961], ["O", 0.5179, 0.2689, 0.9461], ["Sc", 0.3677, 0.0223, 0.6178], ["O", 0.694, 0.5469, 0.8603], ["O", 0.7224, 0.0314, 0.6638], ["Y", 0.3555, 0.2276, 0.7075], ["O", 0.324, 0.2502, 0.4901], ["O", 0.4237, 0.0269, 0.8746], ["O", 0.8487, 0.0886, 0.5893], ["O", 0.2879, 0.2345, 0.6204], ["Sc", 0.9553, 0.79, 0.5391], ["O", 0.0662, 0.3654, 0.6344], ["O", 0.2501, 0.0204, 0.9497], ["O", 0.4652, 0.5267, 0.8836], ["Sc", 0.4971, 0.1294, 0.5301], ["Sc", 0.9213, 0.1316, 0.5312], ["Y", 0.6, 0.1262, 0.9019], ["Sc", 0.6074, 0.8741, 0.8211], ["Sc", 0.136, 0.18, 0.774], ["O", 0.1542, 0.055, 0.8277], ["Sc", 0.2436, 0.4158, 0.6297], ["O", 0.8098, 0.232, 0.4962], ["O", 0.8573, 0.3218, 0.715], ["O", 0.2312, 0.4376, 0.5619], ["Sc", 0.5656, 0.4897, 0.8186], ["Y", 0.1361, 0.1077, 0.8995], ["O", 0.9663, 0.048, 0.6744], ["Sc", 0.9333, 0.6955, 0.7243], ["O", 0.2215, 0.6265, 0.767], ["O", 0.5188, 0.5628, 0.5923], ["O", 0.4802, 0.6363, 0.7902], ["O", 0.8384, 0.8057, 0.5896], ["Sc", 0.2967, 0.4293, 0.9019], ["O", 0.7367, 0.2794, 0.9056], ["O", 0.6826, 0.5314, 0.9531], ["O", 0.2402, 0.9707, 0.7476], ["Sc", 0.8816, 0.6599, 0.6279], ["O", 0.9647, 0.9803, 0.4959], ["Y", 0.3622, 0.5898, 0.5463]]}, "definitions": "The barrier for holes is the channel's valence edge less the insulator's, and that for electrons is the insulator's conduction edge less the channel's. By our own rule, the glass's valence edge passes over one filled level for every 20 anions, which in oxides usually puts it 0.2 to 0.7 eV under the highest, and with nitrogen can put it further. Its conduction edge passes over up to as many empty levels that are spread over fewer than ten atoms.", "run_times": ["r²SCAN and HSE06 on the channel's crystal in our DFT code (8 atoms): 26 s on 16 vCPUs (Intel Xeon).", "melt, quench and vibrations of the glass with PET-MAD, 6 runs (100 atoms): 1,062 to 2,041 s each on 4 vCPUs (AMD EPYC, Intel Xeon).", "r²SCAN relaxation of the glass in our DFT code, 6 runs (100 atoms): 71 to 405 s each on 16 vCPUs (AMD EPYC, Intel Xeon).", "levels of the glass in our DFT code, once with HSE06 and twice with dielectric-dependent PBE0, 6 runs (100 atoms): 217 to 459 s each on 16 vCPUs (AMD EPYC, Intel Xeon).", "melt and quench of the insulator on the channel with PET-MAD, 10 runs (219 atoms): 789 to 1,139 s each on 16 vCPUs (AMD EPYC).", "r²SCAN relaxation of the stack in our DFT code, 10 runs (219 atoms): 99 to 180 s each on 16 vCPUs (AMD EPYC, Intel Xeon)."]}